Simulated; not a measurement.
{"formula": "Ba6N3ClF2", "space_group": "P-3m1", "property": "electric field gradients and quadrupole couplings", "method": {"name": "r²SCAN+rVV10", "program": "dft", "known_error": "In our tests on 74 crystals, 83 quadrupole couplings of various elements lay typically 10% from the measured ones, and within 25% four times in five, though small ones can be far off."}, "notes": ["The gradients are for atoms at rest. Vzz is the tensor's principal value of largest size. A coupling is the size of eQVzz/h, for the isotope's tabulated quadrupole moment Q (Stone, IAEA, INDC(NDS)-0833, 2021). A site's number counts its element's sites in the structure's order.", "The remaining notes are on the crystal's structure and ground state.", "The gap in r²SCAN+rVV10 is typically 20 to 30% too narrow, by our tests."], "values": {"sites": {"Ba1": {"Vzz_1e21_V_per_m2": 5.17, "asymmetry": 0.0, "isotope": "137Ba", "quadrupole_coupling_size_MHz": 29.5, "highest_NQR_line_MHz": 14.7}, "Ba2": {"Vzz_1e21_V_per_m2": 5.27, "asymmetry": 0.0, "isotope": "137Ba", "quadrupole_coupling_size_MHz": 30.1, "highest_NQR_line_MHz": 15.0}, "Ba3": {"Vzz_1e21_V_per_m2": -2.45, "asymmetry": 0.0, "isotope": "137Ba", "quadrupole_coupling_size_MHz": 14.0, "highest_NQR_line_MHz": 7.0}, "N1": {"Vzz_1e21_V_per_m2": 0.55, "asymmetry": 0.0, "isotope": "14N", "quadrupole_coupling_size_MHz": 0.271, "highest_NQR_line_MHz": 0.203}, "N2": {"Vzz_1e21_V_per_m2": 0.72, "asymmetry": 0.0, "isotope": "14N", "quadrupole_coupling_size_MHz": 0.358, "highest_NQR_line_MHz": 0.268}, "Cl": {"Vzz_1e21_V_per_m2": 1.52, "asymmetry": 0.0, "Vzz_axis": "along c", "isotope": "35Cl", "quadrupole_coupling_size_MHz": 3.0, "highest_NQR_line_MHz": 1.5}, "F": {"Vzz_1e21_V_per_m2": -0.49, "asymmetry": 0.0}}}, "structure": {"cell": {"a": 4.009, "c": 20.708}, "sites": [["Ba", "2c", 0, 0, 0.2424], ["Ba", "2d", "1/3", "2/3", 0.0721], ["Ba", "2d", "1/3", "2/3", 0.6135], ["N", "1a", 0, 0, 0], ["N", "2d", "1/3", "2/3", 0.3145], ["Cl", "1b", 0, 0, 0.5], ["F", "2d", "1/3", "2/3", 0.8427]], "relaxed_in": "r²SCAN+rVV10", "starting_structure": "a calculated one, made by putting other elements into a structure from the Materials Project or the Crystallography Open Database and relaxing it with the learned potential PET-OMat"}, "ground_state": {"method": "r²SCAN+rVV10", "program": "dft", "energy_above_hull_meV_per_atom": 2, "magnetic_order": "none"}, "notes_on_the_results": {"notes": ["By Löwdin's projections, Cl's p orbital along the axis of Vzz holds 1.80 electrons, and the two across it 1.84 each on average. These counts move charge from anions to cations, so they compare only between sites with like neighbours, and to about 0.03 electron. In our tests an imbalance of under 0.2 electron followed the gradient poorly."]}, "run_times": {"this_property": ["r²SCAN+rVV10 single point with electric field gradients (12 atoms, 162 k-points): 19 s on 4 vCPUs (Intel Xeon).", "r²SCAN+rVV10 single point (12 atoms, 162 k-points): 25 s on 4 vCPUs (Intel Xeon).", "Together these used 2.9 vCPU-minutes."]}}